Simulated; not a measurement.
{"formula": "BaAlGe", "space_group": "P-6m2", "property": "phonon spectrum", "method": {"name": "harmonic phonons by finite displacements in r²SCAN", "program": "The DFT code for the forces and phonopy 4.13 for the interpolation, with our own scripts for the force constants and sums", "known_error": "In our tests on crystals that r²SCAN makes metals without moments, the entropy at 298 K was typically 2% from the measured one and at worst 13% too low (13 crystals), the highest optical frequency at Γ, without any longitudinal shift, typically 4% and at worst 14% (14), and the zone's boundary wasn't tested."}, "notes": ["The force constants are from frozen waves at 4 distinct wavevectors, on a superlattice that is at least 8 Å across. The softest waves were calculated again with more k-points.", "The electrons are smeared by 0.15 eV, which weakens any anomaly that comes from the Fermi surface.", "On a superlattice under 10 Å across the displacements may be off by 5% or more, since it has few of the long waves on which they rest.", "The sums over the modes are given whether or not the crystal survives to each temperature, and leave out anharmonicity, thermal expansion and the electrons' part.", "The k-points can move a metal's low modes far: in our tests a denser mesh raised one by half in one metal, and made a large imaginary one real in another.", "An instability that the Fermi surface causes between the calculated wavevectors could be missed, as could a weak one to a uniform strain.", "The Debye temperature is that of a Debye spectrum with the same mean frequency, and can lie far from the usual one, which rests on the sound waves.", "The dispersion's lines are in the reciprocal axes of the conventional cell, and run from Γ up to the wave that doubles the primitive cell. A point with * is interpolated, which is least sure for the lowest branches, and can make a real mode imaginary. On a superlattice under 10 Å across, a low mode with * can be off by half or more, as one was in our test of HfVGe."], "structure": {"cell": {"a": 4.352, "c": 5.206}, "sites": [["Ba", "1a", 0, 0, 0], ["Al", "1d", "1/3", "2/3", 0.5], ["Ge", "1f", "2/3", "1/3", 0.5]], "relaxed_in": "r²SCAN", "starting_structure": "a calculated one from the Materials Project"}, "values": {"has_imaginary_modes": false, "highest_frequency_cm-1": 343, "optical_frequencies_at_gamma_cm-1": [54, 108, 108, 139, 343, 343], "frequencies_at_zone_boundary_cm-1": {"A": [28, 76, 76, 81, 81, 92, 131, 343, 343], "M": [34, 78, 89, 92, 108, 113, 190, 312, 320], "L": [45, 75, 78, 83, 108, 115, 188, 314, 317]}, "dispersion_cm-1": {"(ζ, 0, 0)": {"ζ = 0": [0, 0, 0, 54, 108, 108, 139, 343, 343], "ζ = 1/8*": [26, 30, 49, 53, 107, 115, 137, 340, 340], "ζ = 1/4*": [41, 56, 59, 77, 106, 131, 141, 331, 332], "ζ = 3/8*": [37, 73, 79, 86, 107, 121, 175, 319, 324], "ζ = 1/2": [34, 78, 89, 92, 108, 113, 190, 312, 320]}, "(ζ, ζ, 0)": {"ζ = 0": [0, 0, 0, 54, 108, 108, 139, 343, 343], "ζ = 1/6*": [52, 57, 65, 81, 111, 128, 148, 326, 331], "ζ = 1/4*": [63, 76, 80, 87, 112, 128, 178, 309, 324], "ζ = 1/3*": [77, 84, 87, 89, 92, 141, 185, 300, 322], "ζ = 1/2": [34, 78, 89, 92, 108, 113, 190, 312, 320]}, "(0, 0, ζ)": {"ζ = 0": [0, 0, 0, 54, 108, 108, 139, 343, 343], "ζ = 1/8*": [22, 22, 31, 52, 106, 106, 138, 343, 343], "ζ = 1/4*": [41, 43, 43, 63, 101, 101, 137, 343, 343], "ζ = 3/8*": [33, 62, 62, 84, 92, 92, 133, 343, 343], "ζ = 1/2": [28, 76, 76, 81, 81, 92, 131, 343, 343]}}, "density_of_states": {"bin_width_cm-1": 20, "percent_of_modes": [0, 2, 12, 16, 16, 15, 8, 2, 3, 4, 0, 0, 0, 0, 0, 7, 14, 1]}, "mean_frequency_cm-1": 146, "mean_frequency_by_element_cm-1": {"Ba": 82, "Al": 221, "Ge": 133}, "debye_temperature_of_the_mean_frequency_K": 279, "widest_gap_cm-1": 108, "branch_groups": [{"branches": 7, "range_cm-1": [0, 190], "kinetic_energy_percent": {"Ba": 43, "Ge": 38, "Al": 19}}, {"branches": 2, "range_cm-1": [298, 343], "kinetic_energy_percent": {"Al": 84, "Ge": 15}}], "zero_point_energy_meV_per_atom": 27.1, "vibrational_free_energy_meV_per_atom": {"50 K": 26, "100 K": 20, "200 K": -6, "298 K": -42, "600 K": -196, "1000 K": -460}, "vibrational_entropy_J_per_K_mol_atoms": {"50 K": 6.9, "100 K": 16.9, "200 K": 30.8, "298 K": 40.0, "600 K": 56.9, "1000 K": 69.5}, "isochoric_heat_capacity_J_per_K_mol_atoms": {"50 K": 11.1, "100 K": 17.6, "200 K": 22.2, "298 K": 23.6, "600 K": 24.6, "1000 K": 24.8}, "isochoric_specific_heat_at_298_K_J_per_g_K": 0.298, "mean_on_site_force_constant_N_per_m": {"Ba": 59, "Al": 100, "Ge": 103}, "rms_displacement_along_one_axis_at_298_K_Å": {"Ba": 0.102, "Al": 0.169, "Ge": 0.121}, "rms_displacement_along_one_axis_at_0_K_Å": {"Ba": 0.04, "Al": 0.069, "Ge": 0.049}, "rms_displacement_by_axis_at_298_K_Å": {"Ba": {"c": 0.103, "perpendicular to c": 0.101}, "Al": {"c": 0.265, "perpendicular to c": 0.087}, "Ge": {"c": 0.172, "perpendicular to c": 0.084}}}, "ground_state": {"method": "r²SCAN", "program": "dft", "energy_above_hull_meV_per_atom": 0, "magnetic_order": "none"}, "notes_on_the_results": {"notes": ["The zone's boundary is listed only where a wave doubles the cell. The softest mode there has 78% of its kinetic energy on Ge and 22% on Al, and moves the atoms mostly along c. Ge moves furthest."]}, "run_times": {"this_property": ["r²SCAN single point, 2 runs (3 atoms): 23 s (2,304 k-points) and 31 s (5,184 k-points) on 4 vCPUs.", "r²SCAN single point, 19 runs: from 11 s (3 atoms, 2,304 k-points) to 2.3 min (6 atoms, 2,592 k-points) on 16 vCPUs, summing to 13 min.", "phonopy, phonon spectrum and thermal properties from given force constants (3 atoms): 1 s on 4 vCPUs (Intel Xeon).", "phonopy, phonon density of states from given force constants (3 atoms): 1 s on 4 vCPUs (Intel Xeon).", "phonopy, phonon dispersion from given force constants (3 atoms): 1 s on 4 vCPUs (Intel Xeon).", "Together these used 3.6 vCPU-hours."]}}